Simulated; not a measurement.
{"formula": "Pd8SnBi2", "space_group": "C2/m", "property": "plasma frequency and Fermi velocity", "method": {"name": "r²SCAN", "program": "The DFT code and BoltzTraP2 26.3.1", "known_error": "In our tests on 28 metals, its plasma frequencies missed the measured ones by 13% in the median and were mostly too high, most of all in the magnets Fe and FeSn, at 1.7 and 2.6 times the measured."}, "notes": ["BoltzTraP2 interpolated the bands from 7192 irreducible k-points. The sums over the Fermi surface are at 300 K, without spin–orbit coupling. The plasma frequency is Drude's, unscreened. All electrons are taken to have one mean free path λ, which isn't calculated. Correlations that make electrons heavier are left out."], "values": {"plasma_frequency_eV": 4.64, "rms_fermi_velocity_1e5_m_per_s": 5.97, "resistivity_times_mean_free_path_1e-16_ohm_m2": 14.4, "lowest_plasma_frequency_eV": 3.98, "highest_plasma_frequency_eV": 5.3, "resistivity_times_mean_free_path_along_best_axis_1e-16_ohm_m2": 11.6, "resistivity_times_mean_free_path_along_worst_axis_1e-16_ohm_m2": 18.1}, "structure": {"cell": {"a": 15.134, "b": 4.183, "c": 6.35, "beta": 107.7}, "sites": [["Pd", "4i", 0.0826, 0, 0.446], ["Pd", "4i", 0.1708, 0, 0.9236], ["Pd", "4i", 0.3531, 0, 0.7996], ["Pd", "4i", 0.4663, 0, 0.2524], ["Sn", "2a", 0, 0, 0], ["Bi", "4i", 0.299, 0, 0.338]], "relaxed_in": "r²SCAN", "starting_structure": "a calculated one from the Alexandria database"}, "ground_state": {"method": "r²SCAN", "program": "dft", "energy_above_hull_meV_per_atom": 30, "magnetic_order": "none"}, "notes_on_the_results": {"notes": ["The plasma frequency is 5.30 eV at 19° from the normal to the ab plane, 4.53 along b and 3.98 at 19° from a, with a root mean square of 4.64. On their own k-mesh, these sums have 0.40 states per eV and atom at the Fermi level.", "The resistivity times λ is 11.6 × 10⁻¹⁶ Ω m² at 22° from the normal to the ab plane, 14.9 along b and 18.1 at 3° from [10−1], with a harmonic mean of 14.4."]}, "run_times": {"this_property": ["r²SCAN single point with band energies, 18 runs (11 atoms, 240 k-points): from 14 s (bands at 121 k-points) to 49 s (bands at 899 k-points) on 16 vCPUs (AMD EPYC), summing to 9.3 min.", "BoltzTraP2, band interpolation and Boltzmann transport, 4 runs (11 atoms): from 5 s (5 bands, 348 irreducible k-points) to 31 s (5 bands, 2,573 irreducible k-points) on 4 vCPUs (AMD EPYC), summing to 49 s.", "BoltzTraP2, band interpolation and Boltzmann transport (11 atoms, 5 bands, 7,192 irreducible k-points): 3.5 min on 32 vCPUs (AMD EPYC).", "Together these used 4.4 vCPU-hours."]}}